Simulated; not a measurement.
{"reaction": "GaCl2I → GaCl2 + I", "what": "Loss of I from dichloroiodogallium as a radical, in the gas", "about": "Each species is calculated as one uncharged molecule in vacuum, in its lowest form found, whatever its form in a real solid, liquid or vapour. Molecules are chosen to fill series, and some have never been made.", "series": ["Loss of I from MCl2I as a radical, in the gas", "Loss of X from GaCl2X as a radical, in the gas", "Loss of I from GaIZ2 as a radical, in the gas"], "method": {"program": "The DFT code, in Gaussian basis sets, with all electrons and scalar relativity (X2C).", "structures": "Shapes, conformers and spins were searched with the learned potential OrbMol-v2. The lowest few of each spin were then relaxed in PBE0-D3(BJ), which also gave the harmonic vibrations. That used x2c-TZVPPall on C and H, and the energies' basis on other atoms.", "energies": "Single points on those structures, each with a search for lower electronic states, in x2c-TZVPPall (quadruple zeta from K on) with added diffuse functions, and with no counterpoise correction. Open shells are unrestricted, and so is a singlet where that lowers it. Each species has the spin that is lowest in ωB97M-V, which is the main method. ωB97M(2) is a double hybrid.", "CCSD(T)": "On restricted Hartree–Fock orbitals, in x2c-TZVPPall, plus MP2's change on going to x2c-QZVPPall with added diffuse functions. Hf to Hg instead have cc-pwCVTZ-PP and cc-pwCVQZ-PP, with core potentials. The valence is correlated, with any shells just under it, and the rest is frozen. It isn't extrapolated to a complete basis.", "thermal_terms": "An ideal gas at 1 bar, of rigid rotors with PBE0-D3(BJ)'s unscaled harmonic vibrations. The entropy of modes under about 100 cm⁻¹ is damped by Grimme's formula. Only one conformer counts, so entropies and free energies of floppy molecules are rough. All the methods share these terms, and the spin–orbit shift.", "charges_and_bond_orders": "Intrinsic charges and spin populations come from the DFT code's own form of intrinsic atomic orbitals, and bond orders are Wiberg–Mayer indices in similar orbitals.", "spin_orbit_coupling": "Its shift is that of self-consistent two-component PBE0, in a triple-zeta basis with spin–orbit core potentials on heavy atoms. A light degenerate radical has its first-order lowering instead, and a free F, Cl or Br atom has its hydride's shift plus that lowering (an atom's from the DFT code's built-in PBE atom)."}, "check_against_measurements": "This reaction counts as unchecked, as the check had too few cases like it. On 36 measured main-group bond enthalpies (nearly all to H, halogens or alkyls, and none of them to Ga or In), ωB97M-V is off by a mean of 10 kJ/mol (3.1%), and passes the marks that were set beforehand.", "check_of_the_search": "Of 139 random reactions that were searched again, with 2.5 times the effort and other random starts, 0 of 263 species and 2 of 32 saddles came out over 4 kJ/mol lower. The largest fall in a barrier was 41 kJ/mol (13%). The reaction enthalpies moved by a mean of 0.1 kJ/mol (0.04%). That leaves out 1 whose repeat hadn't ended.", "products_less_reactants": {"enthalpy_at_298_K_kJ_per_mol": {"ωB97M-V": 267.9, "PBE0-D3(BJ)": 276.8, "r²SCAN-D4": 273.2, "ωB97M(2)": 284.5, "CCSD(T)": 286.3}, "agreement": "The 5 values agree on its sign. They span 18 kJ/mol, or 7% of ωB97M-V's.", "its_parts_kJ_per_mol": {"ωB97M-V electronic energy": 301.0, "spin–orbit shift": -31.1, "PBE0-D3(BJ) zero-point energy": -3.3, "heating to 298 K": 1.4}, "PBE0-D3(BJ)_entropy_at_298_K_J_per_mol_K": 131, "ωB97M-V_Gibbs_energy_at_1_bar_kJ_per_mol": {"298 K": 229, "500 K": 202, "700 K": 174}, "D3(BJ)_dispersion's_part_of_PBE0's_value_kJ_per_mol": 6.7}, "the_broken_bond_in_PBE0-D3(BJ)": {"ligand": "I", "distances_Å": {"Ga–I": 2.443}, "bond_order": 1.14, "relaxed_force_constant_N_per_m": 187, "ligand's_intrinsic_charge_e": -0.08, "ligand's_Bader_charge_e": -0.34, "electronic_energy_to_part_the_unrelaxed_fragments_kJ_per_mol": 311, "their_relaxation_afterwards_kJ_per_mol": {"the rest": -3, "the ligand": 0}}, "ceilings_on_the_rate": {"method": "A rough ceiling, as no path was searched: the equilibrium constant, times the rate at which the two products would rejoin if every collision of hard spheres 5 Å across did so, and at most kT/h. A barrier to rejoining, a change of spin or the need to line up makes the real rate lower, perhaps by powers of ten. It's the forward rate alone, in the high-pressure limit, so a small molecule at a reactor's pressure can be far slower, and a surface far faster. The rates aren't checked against measurements, and an error of 10 kJ/mol changes one 8-fold at 300 °C. The methods share their entropies, whose error can be tenfold too, and isn't in the spread.", "200 °C": {"log10_of_the_rate_per_s": {"ωB97M-V": -13.0, "PBE0-D3(BJ)": -14.0, "r²SCAN-D4": -13.6, "ωB97M(2)": -14.8, "CCSD(T)": -15.0}, "spread_across_methods_in_powers_of_ten": 2.0, "in_ωB97M-V": {"set_by": "the products' parting", "ΔH_kJ_per_mol": 267, "log10_of_the_prefactor_of_exp(−ΔH/RT)_per_s": 16.5}}, "300 °C": {"log10_of_the_rate_per_s": {"ωB97M-V": -7.8, "PBE0-D3(BJ)": -8.6, "r²SCAN-D4": -8.3, "ωB97M(2)": -9.3, "CCSD(T)": -9.5}, "spread_across_methods_in_powers_of_ten": 1.7, "in_ωB97M-V": {"set_by": "the products' parting", "ΔH_kJ_per_mol": 267, "log10_of_the_prefactor_of_exp(−ΔH/RT)_per_s": 16.5}}, "400 °C": {"log10_of_the_rate_per_s": {"ωB97M-V": -4.2, "PBE0-D3(BJ)": -4.9, "r²SCAN-D4": -4.6, "ωB97M(2)": -5.5, "CCSD(T)": -5.7}, "spread_across_methods_in_powers_of_ten": 1.4, "in_ωB97M-V": {"set_by": "the products' parting", "ΔH_kJ_per_mol": 267, "log10_of_the_prefactor_of_exp(−ΔH/RT)_per_s": 16.5}}}, "species": [{"species": "GaCl2I", "name": "dichloroiodogallium", "formula": "Cl2GaI", "spin": "singlet", "starts_relaxed": {"by the learned potential": 16, "by DFT, until clearly higher": 3}, "in_PBE0-D3(BJ)": {"bonds_to_the_centre": [{"ligand": "Cl", "count": 2, "distances_Å": {"Ga–Cl": 2.111}, "bond_order": 0.98, "relaxed_force_constant_N_per_m": 259, "ligand's_intrinsic_charge_e": -0.28}, {"ligand": "I", "count": 1, "distances_Å": {"Ga–I": 2.443}, "bond_order": 1.14, "relaxed_force_constant_N_per_m": 187, "ligand's_intrinsic_charge_e": -0.08}], "angles_degrees": {"Cl–Ga–Cl": [118], "Cl–Ga–I": [121]}, "centre's_charge_e": {"intrinsic": 0.65, "Bader": 1.44}, "dipole_moment_D": 1.01, "highest_filled_level_eV": -8.31, "orbital_gap_eV": 5.99, "zero_point_energy_kJ_per_mol": 8.6, "entropy_at_298_K_J_per_mol_K": 352, "strongest_harmonic_infrared_bands_[cm⁻¹,km/mol]": [[120, 13], [244, 14], [417, 71], [455, 82]], "atoms_Å": "Ga 0.000 0.000 0.000; Cl -0.526 -0.044 -2.044; Cl 1.555 1.300 0.591; I -1.154 -1.408 1.629"}}, {"species": "GaCl2", "name": "gallium dichloride", "formula": "Cl2Ga", "spin": "doublet", "⟨S²⟩_in_ωB97M-V": 0.754, "starts_relaxed": {"by the learned potential": 8, "by DFT, until clearly higher": 3}, "in_PBE0-D3(BJ)": {"bonds_to_the_centre": [{"ligand": "Cl", "count": 2, "distances_Å": {"Ga–Cl": 2.154}, "bond_order": 1.04, "relaxed_force_constant_N_per_m": 208, "ligand's_intrinsic_charge_e": -0.29}], "angles_degrees": {"Cl–Ga–Cl": [119]}, "centre's_charge_e": {"intrinsic": 0.58, "Bader": 1.1}, "centre's_intrinsic_spin_population": 0.69, "dipole_moment_D": 1.74, "highest_filled_level_eV": -7.15, "orbital_gap_eV": 2.98, "zero_point_energy_kJ_per_mol": 5.3, "entropy_at_298_K_J_per_mol_K": 302, "strongest_harmonic_infrared_bands_[cm⁻¹,km/mol]": [[113, 4], [363, 22], [412, 102]], "atoms_Å": "Ga 0.000 0.000 0.000; Cl -2.016 -0.518 0.554; Cl 1.107 -1.304 -1.309"}}, {"species": "I", "name": "iodine atom", "formula": "I", "smiles": "[I]", "spin": "doublet", "⟨S²⟩_in_ωB97M-V": 0.753}], "run_times": ["search over shapes, conformers and spins, with the learned potential OrbMol-v2, 2 runs (3 to 4 atoms): 12 to 13 s each on 4 vCPUs (AMD EPYC).", "PBE0-D3(BJ) relaxations and vibrations, in the DFT code, 3 runs (1 to 4 atoms): 6 to 232 s each on 4 vCPUs (AMD EPYC).", "single points in four functionals, with PBE0's charges and bond orders, in the DFT code, 3 runs (1 to 4 atoms): 7 to 67 s each on 4 vCPUs (AMD EPYC).", "PBE0 single points without and with spin–orbit coupling, in the DFT code, 3 runs (1 to 4 atoms): 4 to 29 s each on 4 vCPUs (AMD EPYC).", "CCSD(T) in a triple-zeta basis, and MP2 in a quadruple-zeta one, in the DFT code (4 atoms): 27 s on 8 vCPUs (AMD EPYC).", "CCSD(T) in a triple-zeta basis, and MP2 in a quadruple-zeta one, in the DFT code, 2 runs (1 to 3 atoms): 5 to 15 s each on 4 vCPUs (AMD EPYC).", "PBE0-D3(BJ) single points of the two unrelaxed fragments, in the DFT code (3 atoms): 7 s on 4 vCPUs (AMD EPYC)."]}